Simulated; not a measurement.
{"formula": "YInSeS", "space_group": "P-6m2", "property": "Seebeck coefficient against doping and temperature", "of": {"carriers": "holes"}, "method": {"name": "Boltzmann equation at a constant relaxation time, on r²SCAN's bands with spin–orbit coupling and without rVV10", "program": "The DFT code and BoltzTraP2 26.3.1", "known_error": "In our tests on 18 doped crystals with gaps under 1 eV in r²SCAN, it missed 76 measured coefficients by 24 μV/K in the median, and nine in ten by under 100. Our checks add no k-points between the lines that a note describes, so a value can occasionally be off by several times what they show, above all where many bands cross near an edge, as in a supercell."}, "notes": ["Each mass is that of one parabolic band with as many holes and the same conductivity or Seebeck coefficient. Those are of the holes alone, and count the undoped crystal's own among them.", "The values without an axis are for grains of all orientations side by side.", "While one sign of carrier conducts, the coefficient depends on how the relaxation time changes with energy, and not on its length. The second set of values has scattering in proportion to the density of states, which in doped crystals missed measurements by more, nearly always falling short, and sometimes had the wrong sign.", "The highest power factor is sought among the dopings of 10¹⁷ to 10²¹ per cm³ that give the coefficient the carriers' own sign, and leave the Fermi level within 0.5 eV of the gap.", "Doping only moves the Fermi level in the static crystal's bands, which is crude at 10²¹ per cm³. Phonon drag and polarons are left out, and whether the crystal can be so doped or so heated isn't calculated."], "caution": "Some of these results are doubtful; see the notes after them.", "structure": {"cell": {"a": 4.017, "c": 15.207}, "sites": [["Y", "2g", 0, 0, 0.2426], ["In", "1c", "1/3", "2/3", 0], ["In", "1f", "2/3", "1/3", 0.5], ["Se", "2h", "1/3", "2/3", 0.3517], ["S", "2i", "2/3", "1/3", 0.1453]], "relaxed_in": "r²SCAN+rVV10", "starting_structure": "a calculated one from the Open Quantum Materials Database"}, "values": {"net_doping_per_cm3": [1e+18, 1e+19, 1e+20, 1e+21], "seebeck_coefficient_microvolt_per_K": {"300 K": [348, 164, 47, null], "600 K": [439, 246, 90, null], "900 K": [472, 297, 124, null]}, "seebeck_coefficient_with_scattering_by_density_of_states_microvolt_per_K": {"300 K": [299, 121, 20, null], "600 K": [385, 194, 45, null], "900 K": [429, 240, 69, null]}, "seebeck_coefficient_by_axis_microvolt_per_K": {"a": {"300 K": [350, 166, 50, null], "600 K": [444, 251, 97, null], "900 K": [468, 307, 137, null]}, "c": {"300 K": [346, 162, 45, null], "600 K": [435, 242, 84, null], "900 K": [476, 290, 112, null]}}, "conductivity_over_relaxation_time_1e18_per_ohm_m_s": {"300 K": [0.094, 0.92, 7.6, null], "600 K": [0.087, 0.85, 7.2, null], "900 K": [0.083, 0.77, 6.7, null]}, "conductivity_over_relaxation_time_by_axis_1e18_per_ohm_m_s": {"a": {"300 K": [0.059, 0.58, 5.1, null], "600 K": [0.056, 0.55, 4.9, null], "900 K": [0.056, 0.52, 4.7, null]}, "c": {"300 K": [0.16, 1.6, 13, null], "600 K": [0.15, 1.4, 12, null], "900 K": [0.14, 1.3, 11, null]}}, "undoped_seebeck_coefficient_microvolt_per_K": {"600 K": 435, "900 K": 316}, "undoped_seebeck_coefficient_with_scattering_by_density_of_states_microvolt_per_K": {"600 K": 728, "900 K": 518}, "undoped_seebeck_coefficient_by_axis_microvolt_per_K": {"a": {"600 K": 193, "900 K": 152}, "c": {"600 K": 689, "900 K": 491}}, "undoped_conductivity_over_relaxation_time_1e18_per_ohm_m_s": {"600 K": 0.00056, "900 K": 0.022}, "undoped_conductivity_over_relaxation_time_by_axis_1e18_per_ohm_m_s": {"a": {"600 K": 0.00043, "900 K": 0.017}, "c": {"600 K": 0.00082, "900 K": 0.031}}, "undoped_carriers_of_each_sign_per_cm3": {"600 K": 4900000000000000.0, "900 K": 2.2e+17}, "fermi_level_below_the_valence_band_top_eV": {"300 K": [-0.04, 0.04, 0.22, null], "600 K": [-0.14, -0.01, 0.2, null], "900 K": [-0.25, -0.07, 0.18, null]}, "conductivity_mass_in_electron_masses": {"300 K": [0.3, 0.31, 0.37, null], "600 K": [0.33, 0.33, 0.39, null], "900 K": [0.36, 0.36, 0.42, null]}, "seebeck_mass_in_electron_masses": {"300 K": [0.32, 0.32, 0.34, null], "600 K": [0.33, 0.33, 0.34, null], "900 K": [0.33, 0.33, 0.34, null]}, "highest_power_factor_over_relaxation_time_1e10_W_per_m_K2_s": {"300 K": 2.5, "600 K": 6.6, "900 K": 11}, "doping_at_that_power_factor_per_cm3": {"300 K": 1e+19, "600 K": 4e+19, "900 K": 6e+19}, "seebeck_coefficient_at_that_power_factor_microvolt_per_K": {"300 K": 138, "600 K": 141, "900 K": 154}, "gap_of_these_bands_eV": 0.91}, "ground_state": {"method": "r²SCAN+rVV10", "program": "dft", "energy_above_hull_meV_per_atom": 73, "magnetic_order": "none"}, "notes_on_the_results": {"notes": ["The undoped crystal's own electrons and holes change the coefficient by 10 μV/K or more up to 10¹⁸ per cm³ at 900 K, and the second set's often at heavier doping and lower temperature too. Those values hang on the gap, and on giving electrons and holes the same relaxation time. r²SCAN usually makes a gap too narrow. HSE06 gives these bands a gap of 1.16 eV.", "The bands have a gap of 0.91 eV, against a gap of 0.97 eV without spin–orbit coupling.", "The sums count the calculated bands' states within 1.2 eV of the band edges, with BoltzTraP2's limit on the Fermi function's argument (fd._FD_XMAX) set to 60. For the second set, our script finds the mean squared velocity at each energy in bins of 0.005 meV, on up to eight randomly shifted k-meshes.", "BoltzTraP2 interpolated the bands from 158 k-points that symmetry leaves distinct, and misses further points near the edges by about 4 meV. The crystal's lattice planes lie up to 15.2 Å apart, so each k-point near a band edge was put on a line of 12 across the zone, at right angles to those planes. As a check, the sums were repeated with lines of half as many, and with a Fourier series that is smoother from one line to the next, each time with other random shifts. That changes the given tables of Seebeck coefficients and conductivities by 1% or less, with a coefficient's size taken as at least 86 μV/K and at most 500.", "The undoped values hang on the gap, and the coefficient above all on the assumption that electrons and holes have the same relaxation time. At 600 K they hold only for a perfect crystal, since a real one's defects can outnumber so few carriers. At 300 K so few carriers cross the gap that they aren't given.", "A null Seebeck coefficient at one doping is where the Fermi level would lie over 0.5 eV beyond the gap, which wasn't calculated.", "The remaining notes are on the crystal's structure and ground state.", "At its size, the gap in r²SCAN+rVV10 is typically 20 to 40% too narrow, by our tests, and can be under half the real one."]}, "run_times": {"this_property": ["r²SCAN single point, 2 runs (8 atoms): 9 s (72 k-points) and 14 s (243 k-points) on 4 vCPUs (AMD EPYC).", "r²SCAN single point with band energies, 2 runs (8 atoms, 128 k-points): 14 s (bands at 27 k-points) and 20 s (bands at 79 k-points) on 4 vCPUs (AMD EPYC).", "r²SCAN+SOC single point with band energies, 3 runs (8 atoms, 98 k-points): from 17 s (bands at 24 k-points) to 42 s (bands at 63 k-points) on 16 vCPUs (Intel Xeon), summing to 77 s.", "r²SCAN+SOC single point with band energies (8 atoms, 98 k-points, bands at 104 k-points): 3.3 min on 4 vCPUs (Intel Xeon).", "BoltzTraP2, band interpolation and Boltzmann transport, 3 runs (8 atoms, 12 bands): from 35 s to 38 s (both of those: 158 irreducible k-points) on 4 vCPUs (AMD EPYC), summing to 1.8 min.", "Together these used 45 vCPU-minutes."]}}